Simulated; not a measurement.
{"formula": "IrSi3P2", "space_group": "P1", "property": "second-order optical susceptibility", "method": {"name": "r²SCAN perturbation theory to third order, for the electrons at low frequency with the ions held", "program": "The DFT code, with our own scripts for the figures over directions", "known_error": "In our tests on CdTe, ZnGeP₂, GaAs and ZnO, whose gaps in r²SCAN are under 1.5 eV, the largest entries were 1.2, 1.2, 1.35 and 3.2 times those measured with infrared light (ZnO's by Zu et al., arXiv:2304.14532), and a smaller entry was far rougher."}, "notes": ["The response has local fields but no excitons, and keeps r²SCAN's own gap, which is about 0.7 eV on its k-mesh, though a mesh can miss the band edges.", "d is half of χ⁽²⁾, in Voigt's notation with x along a and y in the plane of a and b. Symmetry, and Kleinman's at low frequency, gives the entries that aren't listed, and all change sign in the inverted crystal.", "A powder's d is Kurtz and Perry's root mean square over orientations, which ignores phase matching. The largest d is a size, without its sign.", "The values leave out spin–orbit coupling."], "structure": {"cell": {"a": 5.12, "b": 5.512, "c": 7.581, "alpha": 94.83, "beta": 93.4, "gamma": 109.32}, "sites": [["Ir", "1a", 0, 0, 0], ["Ir", "1a", 0.1248, 0.2476, 0.3958], ["Si", "1a", 0.1921, 0.7263, 0.8242], ["Si", "1a", 0.339, 0.998, 0.2262], ["Si", "1a", 0.4796, 0.2811, 0.6398], ["Si", "1a", 0.6946, 0.6108, 0.0847], ["Si", "1a", 0.7762, 0.2468, 0.1703], ["Si", "1a", 0.8132, 0.8711, 0.4942], ["P", "1a", 0.3161, 0.3879, 0.8979], ["P", "1a", 0.4302, 0.6502, 0.3099], ["P", "1a", 0.6303, 0.965, 0.7504], ["P", "1a", 0.9207, 0.5218, 0.5714]], "relaxed_in": "r²SCAN", "starting_structure": "a calculated one from the Alexandria database"}, "values": {"powder_d_pm_per_V": 57.8, "largest_d_with_pump_and_harmonic_polarised_alike_pm_per_V": 125, "light_polarised_for_that_d": "at θ = 17° from z and φ = 4° from x", "d_pm_per_V": {"d33": -103, "d13": -44.8, "d16": -31.8, "d11": 27.8, "d12": 17.4, "d14": -14.7, "d22": 11.0, "d23": 8.7, "d31": 4.94, "d32": 2.26}, "refractive_indices_for_light_polarised": {"at θ = 68° from z and φ = −160° from x": 3.774, "at θ = 74° from z and φ = 103° from x": 3.91, "at θ = 28° from z and φ = −20° from x": 4.039}, "miller_ratio_pm_per_V": 0.02}, "ground_state": {"method": "r²SCAN", "program": "dft", "energy_above_hull_meV_per_atom": 84, "magnetic_order": "none"}, "notes_on_the_results": {"notes": ["Miller's ratio is the powder's d over the cube of the mean linear susceptibility. The run bounds its own numerical error at 0.10 pm/V in an entry of d.", "The remaining notes are on the crystal's structure and ground state.", "At its size, the gap in r²SCAN is typically 20 to 40% too narrow, by our tests, and can be under half the real one."]}, "run_times": {"this_property": ["r²SCAN DFPT Raman tensors and χ⁽²⁾ with their ground state (12 atoms, 60 k-points, 486-point k-mesh for the density and further k-points of its own for the field's response): 15 min on 16 vCPUs (Intel Xeon)."]}}